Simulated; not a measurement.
{"formula": "V2CrFe", "space_group": "P4/mmm", "property": "electric field gradients and quadrupole couplings", "method": {"name": "r²SCAN", "program": "dft", "known_error": "In our tests on 74 crystals, none a known magnet or with a U, 83 quadrupole couplings lay typically 10% from the measured ones, but small ones can be far off, and in four salts with nearly degenerate d orbitals Fe's Mössbauer splittings were mostly 1.6 to 3 times too large."}, "notes": ["The gradients are for atoms at rest. Vzz is the tensor's principal value of largest size. A coupling is the size of eQVzz/h, for the isotope's tabulated quadrupole moment Q (Stone, IAEA, INDC(NDS)-0833, 2021).", "The gradients are those of the magnetic state, whose order, uneven filling of the orbitals or slight distortion can give a site a gradient or an asymmetry that the structure's symmetry forbids. Where it makes a site's atoms differ, the largest is given. An NQR line leaves out the hyperfine field of that order, which would split it.", "The remaining notes are on the crystal's structure and ground state.", "r²SCAN can give a metal moments that are too large, or that the real one lacks, and can choose the wrong order."], "caution": "Some of these results are doubtful; see the notes after them.", "values": {"sites": {"V": {"Vzz_1e21_V_per_m2": 0.53, "asymmetry": 0.0, "Vzz_axis": "along c", "isotope": "51V", "quadrupole_coupling_size_MHz": 0.668, "highest_NQR_line_MHz": 0.143}, "Cr": {"Vzz_1e21_V_per_m2": 1.81, "asymmetry": 0.0, "isotope": "53Cr", "quadrupole_coupling_size_MHz": 6.57, "highest_NQR_line_MHz": 3.29}, "Fe": {"Vzz_1e21_V_per_m2": -2.09, "asymmetry": 0.0}}}, "structure": {"cell": {"a": 2.954, "c": 5.816}, "sites": [["V", "2g", 0, 0, 0.2502], ["Cr", "1c", 0.5, 0.5, 0], ["Fe", "1d", 0.5, 0.5, 0.5]], "relaxed_in": "r²SCAN", "starting_structure": "a calculated one from the Open Quantum Materials Database"}, "ground_state": {"method": "r²SCAN", "program": "dft", "energy_above_hull_meV_per_atom": 0, "magnetic_order": "ferrimagnetic"}, "notes_on_the_results": {"notes": ["By Löwdin's projections, V's d orbitals hold 3.92 electrons, and dxy + dx²−y² − (dxz + dyz)/2 − dz² is +0.01, with z along the axis of Vzz. These counts move charge from anions to cations, so they compare only between sites with like neighbours, and to about 0.03 electron. A positive imbalance makes Vzz more positive, but uneven p orbitals, which aren't counted, often outweigh it.", "At Cr and Fe, a coarser mesh of k-points may change the gradient by up to a quarter, or by 0.04 × 10²¹ V/m² where it is small."]}, "run_times": {"this_property": ["r²SCAN single point with electric field gradients, 2 runs (4 atoms, spin-polarised): 37 s (7,938 k-points) and 2.1 min (20,184 k-points) on 16 vCPUs.", "r²SCAN single point (4 atoms, 3,872 k-points, spin-polarised): 82 s on 4 vCPUs (Intel Xeon).", "Together these used 49 vCPU-minutes."]}}